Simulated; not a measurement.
{"formula": "BaMg2Sb2", "space_group": "P-3m1", "property": "point defect", "of": {"defect": "Ba vacancy"}, "method": {"name": "HSE06 supercell at one k-point, with the atoms held where r²SCAN+rVV10 left them after a search in PBEsol, and corrected for its size", "program": "VASP 6.6.1, with our DFT code for the band gap and the permittivities, and pydefect 0.10.1 for the correction"}, "notes": ["Charges from +2 to −2 were calculated, in a supercell of 50 atoms whose images lie 11.6 Å apart. There, at one mean-value k-point, away from Γ, VASP relaxed 16 defect structures with PBEsol, and then, with r²SCAN+rVV10, the best at each charge that the defect held. A relaxation stops, often at its first step in the second functional, once it is predicted to gain under 4 meV more in the first or 8 meV in the second, and that gain is counted. One that runs out of steps may have up to 50 meV left. The size correction (after Kumagai and Oba) uses a static permittivity of 13.7 to 15.5 by axis.", "At a charge of 0 or above, the vacancy's holes can bond the anions around it in many ways. So further starting structures brought those anions together, or moved one towards the empty site. The most promising new structures, if any, were also relaxed in r²SCAN+rVV10, and count where it finds them clearly lower. A still lower one isn't ruled out.", "A shallow level's depth isn't the hybrid's own, since the model takes its mass and permittivity from the study in r²SCAN.", "The remaining notes are on the crystal's structure and ground state.", "Without spin–orbit coupling, a narrow gap in r²SCAN+rVV10 of a compound of Sb, Te, Hg or Tl can be too wide as well as too narrow.", "With spin–orbit coupling a gap in r²SCAN+rVV10 is usually too narrow, so it needn't be nearer the real one than the gap without."], "caution": "Some of these results are doubtful; see the notes after them.", "values": {"host_band_gap_eV": 1.36, "stable_charges": [0, -1, -2], "transition_levels": [{"charges": "0/-1", "above_valence_band_eV": 0.03, "below_conduction_band_eV": 1.33, "kind": "shallow acceptor"}, {"charges": "-1/-2", "above_valence_band_eV": 0.12, "below_conduction_band_eV": 1.24, "kind": "shallow acceptor"}]}, "structure": {"cell": {"a": 4.773, "c": 8.145}, "sites": [["Ba", "1a", 0, 0, 0], ["Mg", "2d", "1/3", "2/3", 0.3764], ["Sb", "2d", "1/3", "2/3", 0.7316]], "relaxed_in": "r²SCAN+rVV10", "starting_structure": "a measured one from the Crystallography Open Database"}, "ground_state": {"method": "r²SCAN+rVV10", "program": "our DFT code", "energy_above_hull_meV_per_atom": 0, "magnetic_order": "none"}, "notes_on_the_results": {"notes": ["VASP then ran HSE06 on two of the defect's structures and on the perfect cell, with the atoms held. Those are the states that were stable in r²SCAN or might become so, and the hybrid hasn't tested any other charge. The valence-band top is the perfect cell's highest level, moved by r²SCAN's step from its k-point to the true top, and the gap of 1.4 eV is HSE06's by our DFT code. These values leave out spin–orbit coupling, which narrows the ground state's gap by 0.21 eV.", "As the Fermi level rises through the gap, the defect's charge goes from 0 to −1, then −2. (0/−1) is shallow: no deeper state of its hole was found, and a hydrogen-like model with a calculated band mass of 0.44 free-electron masses binds it by roughly 0.029 eV. (−1/−2) is shallow: no deeper state of its hole was found, and a hydrogen-like model with a calculated band mass of 0.44 free-electron masses binds it by roughly 0.12 eV. No positive state was found to be stable in the gap.", "Counting from the valence-band top, the study from r²SCAN+rVV10's energies, in the same gap, has (0/−1) shallow, about 0.029 eV from the valence-band top by a hydrogen-like model; (−1/−2) shallow, about 0.12 eV from the valence-band top by a hydrogen-like model.", "At a charge of −2, its 6 nearest Sb (at first 3.52 Å away) move by under 0.05 Å on average, and its 6 nearest Mg (at first 4.12 Å away) move about 0.05 Å inwards.", "In HSE06 some of the charge is in a band at a charge of −1, so that state is left out.", "These further numbers aren't settled. A state at a charge of −1 isn't counted, since some of the charge is in a band. If it is counted, then by HSE06's own states, at −1 and −2, (−1/−2) lies 0.19 eV above the valence-band top. The energy of so spread a hole depends on the cell. At its one k-point, the perfect crystal's highest filled level lies 0.22 eV below the valence-band top, and the hole gains up to 0.08 eV by exchange with itself.", "The remaining notes are on the crystal's structure and ground state.", "Learned potentials relaxed some other structures of this formula and put them higher, and DFT didn't calculate them, so one may still be lower."], "on_the_method": {"known_error": "This sort of defect wasn't checked systematically, but donors' levels deeper than 0.1 eV were 0.3 eV from measured ones on average, and anion vacancies' 0.5 eV."}}, "run_times": {"this_property": ["Our DFT code, r²SCAN single point, 2 runs (5 atoms): 6 s (75 k-points) and 9 s (288 k-points) on 4 vCPUs.", "Our DFT code, r²SCAN single point with band energies, 3 runs (5 atoms, 75 k-points): from 7 s (bands at 18 k-points) to 12 s (bands at 68 k-points) on 4 vCPUs (AMD EPYC), summing to 30 s.", "Our DFT code, HSE06 single point with band energies (5 atoms, 144 k-points, bands at 2 k-points): 50 s on 16 vCPUs (AMD EPYC).", "Our DFT code, r²SCAN single point with band energies (5 atoms, 144 k-points, bands at 4 k-points): 7 s on 4 vCPUs (AMD EPYC).", "Our DFT code, r²SCAN DFPT Γ-point phonons, permittivity and Born charges with their ground state (5 atoms, 144 k-points, 405-point k-mesh for the density and further k-points of its own for the field's response): 33 s on 16 vCPUs (AMD EPYC).", "pydefect, finite-size charge corrections, 15 runs: 2 to 3 s each on 4 vCPUs, summing to 34 s.", "Its runs, timed or not, include those on the perfect crystal, and the semilocal search for the defect's structures."]}}